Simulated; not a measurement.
{"formula": "TiCuZn2", "space_group": "P4/mmm", "property": "orbital make-up of the electronic states", "method": {"name": "r²SCAN, with Löwdin's projections of the states", "program": "our DFT code", "known_error": "In our tests on 61 crystals, our DFT code and VASP agreed within 0.05 eV on a centre and 1 point on a share nine times in ten, but another choice of orbitals often changes a share by 10 to 60% of itself, and typically moves a centre by 0.1 eV, or by 0.3 for an early metal's d and 0.7 for a metal's p."}, "notes": ["Our DFT code projects the states on free atoms' orbitals, made orthogonal by Löwdin's method, and our own script averages over energy, so counts and shares are approximate.", "A shell's centre is the mean energy of the middle 80% of its filled states, over all its element's atoms, and its marks are the means around their 10% and 90% points. Its count includes its share of the bonds, so a formally empty shell has one too.", "In our tests against measurement (in arXiv:1505.05245 and arXiv:2007.11150), r²SCAN put the d states of Zn and Cd 1.6 to 3.2 eV too high.", "Energies are from the Fermi level, and states are counted down to −12 eV, or −17 for Ti 3d and Zn 3d. A shell may have gaps between its marks, so its centre is a mean and needn't be a level. Weight in a distant band can pull a mark far out, and the centre too.", "Densities of states are of both spins, and are converged to about 5%, except beside narrow peaks and in dips. Those at the Fermi level are averaged over about 0.1 eV, so beside a steep edge they take in its tail.", "The rest of the states lies in shells that aren't named, such as most elements' outer s, or in no orbital, as between the atoms. Most metals' empty p shells aren't projected on, so their neighbours' counts and shares take in part of that weight.", "The remaining notes are on the crystal's structure and ground state.", "r²SCAN can give a metal moments that are too large, or that the real one lacks, and can choose the wrong order."], "caution": "The crystal's structure or ground state is in some doubt; see the notes after the results.", "structure": {"cell": {"a": 2.829, "c": 6.951}, "sites": [["Ti", "1a", 0, 0, 0], ["Cu", "1b", 0, 0, 0.5], ["Zn", "2h", 0.5, 0.5, 0.2771]], "relaxed_in": "r²SCAN", "starting_structure": "a calculated one from the Alexandria database"}, "values": {"filled_shells": {"Ti 3d": {"electrons_per_atom": 3.2, "centre_eV": -1.53, "lower_mark_eV": -4.2, "upper_mark_eV": -0.3}, "Cu 3d": {"electrons_per_atom": 9.8, "centre_eV": -3.23, "lower_mark_eV": -4.4, "upper_mark_eV": -2.4}, "Zn 3d": {"electrons_per_atom": 9.9, "centre_eV": -7.43, "lower_mark_eV": -7.8, "upper_mark_eV": -7.0}}, "states_at_the_fermi_level_per_eV_per_atom": 0.38, "mean_states_per_eV_per_atom_in_ranges_from_the_fermi_level": {"−1.5 to 0 eV": 0.53, "−0.3 to 0 eV": 0.4, "0 to 0.3 eV": 0.41, "0 to 1.5 eV": 0.43}, "shares_at_the_fermi_level_percent": {"Ti 3d": 56, "Cu 3d": 5, "Zn 3d": 2, "the rest": 37}, "states_at_the_fermi_level_per_eV_per_atom_of_its_element": {"Ti 3d": 0.86, "Cu 3d": 0.076, "Zn 3d": 0.012}}, "ground_state": {"method": "r²SCAN", "program": "our DFT code", "energy_above_hull_meV_per_atom": 35, "magnetic_order": "antiferromagnetic", "kind_of_order_is_decided_in_this_method": false}, "notes_on_the_results": {"notes": ["Within 1.5 eV of the Fermi level the density of states, per eV and atom and averaged over about 0.1 eV, is highest (0.63) at the lower end of that range. Within 1.5 eV of the Fermi level it is lowest (0.36) at +1.20 eV.", "The remaining notes are on the crystal's structure and ground state.", "The magnetic order is undecided, since the lowest states are too close to rank with confidence."]}, "run_times": {"this_property": ["Our DFT code, r²SCAN single point with density of states, 2 runs (8 atoms, 507 k-points, 2,645-point k-mesh for the density of states, spin-polarised): 18 to 20 s each on 16 vCPUs (AMD EPYC)."]}}